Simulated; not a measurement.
{"formula": "BaTa2N4", "space_group": "Cc", "property": "Bader charges", "method": {"name": "r²SCAN, with Bader's analysis of the density", "program": "our DFT code", "known_error": "In our tests on over 100 crystals, our DFT code's and VASP's mean charges of an element differed by 0.01 e in the median, and by about 0.3 e at most, in perchlorates, where our DFT code's match a calculation with all the electrons."}, "notes": ["Sites are numbered by element in the order of the structure's list, and are given only where an element's atoms differ by 0.05 e or more.", "A Bader charge is not an oxidation state: in a salt it's usually smaller, and in an alloy it also counts how the atoms share the space.", "Our own script averages the atoms' charges, and gives any maximum of the density on a bond between two like atoms of a non-metal or metalloid to those atoms.", "The values leave out spin–orbit coupling.", "The remaining notes are on the crystal's structure and ground state.", "The gap in r²SCAN is typically 20 to 30% too narrow, by our tests."], "caution": "The crystal's structure or ground state is in some doubt; see the notes after the results.", "structure": {"cell": {"a": 8.543, "b": 13.991, "c": 6.14, "beta": 132.33}, "sites": [["Ba", "4a", 0, 0.1111, 0], ["Ta", "4a", 0.0827, 0.4337, 0.7185], ["Ta", "4a", 0.266, 0.2245, 0.7566], ["N", "4a", 0.0222, 0.2399, 0.3421], ["N", "4a", 0.1903, 0.4821, 0.5446], ["N", "4a", 0.2236, 0.3175, 0.9411], ["N", "4a", 0.2824, 0.0967, 0.9079]], "relaxed_in": "r²SCAN", "starting_structure": "a calculated one from the Alexandria database"}, "values": {"mean_charges_e": {"Ba": 1.57, "Ta": 2.47, "N": -1.63}, "charges_of_unlike_sites_e": {"N1": -1.62, "N2": -1.64, "N3": -1.59, "N4": -1.67}, "mean_basin_volumes_Å3": {"Ba": 28.6, "Ta": 12.7, "N": 20.4}}, "ground_state": {"method": "r²SCAN", "program": "our DFT code", "energy_above_hull_meV_per_atom": 34, "magnetic_order": "none"}, "notes_on_the_results": {"notes": ["The remaining notes are on the crystal's structure and ground state.", "The crystal lies 34 meV per atom above another structure of this formula, one from the Materials Project in space group Pa-3."]}, "run_times": {"this_property": ["Our DFT code, r²SCAN single point with Bader charges (14 atoms, 144 k-points): 44 s on 4 vCPUs (AMD EPYC)."]}}